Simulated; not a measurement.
{"formula": "TlCoScF6", "space_group": "C2/m", "property": "electric field gradients and quadrupole couplings", "method": {"name": "r²SCAN+U (U = 2.3 eV on Co)", "program": "dft", "known_error": "In our tests on 74 crystals, none a known magnet or with a U, 83 quadrupole couplings lay typically 10% from the measured ones, but small ones can be far off, and in four salts with nearly degenerate d orbitals Fe's Mössbauer splittings were mostly 1.6 to 3 times too large."}, "notes": ["The gradients are for atoms at rest. Vzz is the tensor's principal value of largest size. A coupling is the size of eQVzz/h, for the isotope's tabulated quadrupole moment Q (Stone, IAEA, INDC(NDS)-0833, 2021). A site's number counts its element's sites in the structure's order.", "Spin–orbit coupling is left out, which can move the gradients at and beside Tl. In our tests it moved some heavy elements' by next to nothing, and Bi's in Bi₂Se₃ by over half.", "We haven't compared a gradient at Tl with measurement, so the known error doesn't cover it.", "The gradients are those of the magnetic state, whose order, uneven filling of the orbitals or slight distortion can give a site a gradient or an asymmetry that the structure's symmetry forbids. Where it makes a site's atoms differ, the largest is given. An NQR line leaves out the hyperfine field of that order, which would split it.", "The remaining notes are on the crystal's structure and ground state.", "In our tests on five chlorides and bromides, the gap in r²SCAN with a U was up to 1.5 eV too narrow. We have tested no fluoride, whose gap may be several eV too narrow.", "With spin–orbit coupling a gap in r²SCAN+U is usually too narrow, so it needn't be nearer the real one than the gap without.", "r²SCAN+U can choose the wrong magnetic order, or give one to a crystal that really has none.", "With a U, an order of the d orbitals can distort a crystal far more than it really does."], "caution": "Some of these results are doubtful; see the notes after them.", "structure": {"cell": {"a": 13.239, "b": 7.371, "c": 7.633, "beta": 125.2}, "sites": [["Tl", "4i", 0.4502, 0, 0.7035], ["Co", "4e", 0.25, 0.25, 0], ["Sc", "2a", 0, 0, 0], ["Sc", "2c", 0, 0, 0.5], ["F", "4i", 0.0658, 0, 0.3159], ["F", "4i", 0.3176, 0, 0.0612], ["F", "8j", 0.1173, 0.1998, 0.0537], ["F", "8j", 0.1171, 0.1999, 0.682]], "relaxed_in": "r²SCAN+U (U = 2.3 eV on Co)", "starting_structure": "a calculated one from the Alexandria database"}, "values": {"sites": {"Tl": {"Vzz_1e21_V_per_m2": -15.9, "asymmetry": 0.2}, "Co": {"Vzz_1e21_V_per_m2": 9.33, "asymmetry": 0.51, "isotope": "59Co", "quadrupole_coupling_size_MHz": 94.8, "highest_NQR_line_MHz": 19.8}, "Sc1": {"Vzz_1e21_V_per_m2": -2.02, "asymmetry": 0.84, "Vzz_axis": "along b", "isotope": "45Sc", "quadrupole_coupling_size_MHz": 10.8, "highest_NQR_line_MHz": 2.13}, "Sc2": {"Vzz_1e21_V_per_m2": -1.96, "asymmetry": 0.79, "Vzz_axis": "along b", "isotope": "45Sc", "quadrupole_coupling_size_MHz": 10.4, "highest_NQR_line_MHz": 2.08}, "F1": {"Vzz_1e21_V_per_m2": 4.24, "asymmetry": 0.2}, "F2": {"Vzz_1e21_V_per_m2": 5.69, "asymmetry": 0.9}, "F3": {"Vzz_1e21_V_per_m2": 4.76, "asymmetry": 0.32}, "F4": {"Vzz_1e21_V_per_m2": 4.85, "asymmetry": 0.47}}}, "ground_state": {"method": "r²SCAN+U", "program": "dft", "energy_above_hull_meV_per_atom": 31, "magnetic_order": "antiferromagnetic"}, "notes_on_the_results": {"notes": ["Where the asymmetry is near 1, Vzz's sign and axis say little.", "The remaining notes are on the crystal's structure and ground state.", "The crystal's relaxation began in space group Imma with 18 atoms in the primitive cell, and didn't keep that symmetry.", "The electrons with a U may settle in several states, and this is the lowest that a search found in this cell."]}, "run_times": {"this_property": ["r²SCAN+U single point with electric field gradients (18 atoms, 5×5×5 k-mesh, spin-polarised): 75 s on 16 vCPUs (Intel Xeon)."]}}